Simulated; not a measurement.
{"formula": "Ag2InAlSe4", "space_group": "I-4", "property": "point defect", "of": {"defect": "N on Se's site"}, "method": {"name": "DD-RSH-CAM supercell at one k-point, with the atoms held where r²SCAN+rVV10 left them after a search in PBEsol, and corrected for its size", "program": "VASP 6.6.1, with our DFT code for the band gap and the permittivities, and pydefect 0.10.1 for the correction", "known_error": "Four deep acceptors' levels were 0.4 to 1.2 eV deeper than measured."}, "notes": ["Charges from +1 to −1 were calculated, in a supercell of 48 atoms whose images lie 11.1 Å apart. There, at one mean-value k-point, away from Γ, VASP relaxed seven defect structures with PBEsol, and then, with r²SCAN+rVV10, the best at each charge that the defect held. A relaxation stops, often at its first step in the second functional, once it is predicted to gain under 4 meV more in the first or 8 meV in the second, and that gain is counted. One that runs out of steps may have up to 50 meV left. The size correction (after Kumagai and Oba) uses a static permittivity of 9.6 to 9.7 by axis.", "Only the nearest neighbours are listed, so longer bonds may be left out.", "The remaining notes are on the crystal's structure and ground state.", "r²SCAN+rVV10 puts Cu's and Ag's filled d levels too high, so such a compound's gap is typically 0.6 to 1.1 eV too narrow, and can close."], "caution": "Some of these results are doubtful; see the notes after them.", "values": {"host_band_gap_eV": 2.1, "stable_charges": [0, -1], "transition_levels": [{"charges": "0/-1", "above_valence_band_eV": 0.57, "below_conduction_band_eV": 1.53}]}, "structure": {"cell": {"a": 6.051, "c": 11.316}, "sites": [["Ag", "2a", 0, 0, 0], ["Ag", "2c", 0, 0.5, 0.25], ["In", "2b", 0, 0, 0.5], ["Al", "2d", 0, 0.5, 0.75], ["Se", "8g", 0.2292, 0.2652, 0.632]], "relaxed_in": "r²SCAN+rVV10", "starting_structure": "a calculated one from the Materials Project"}, "ground_state": {"method": "r²SCAN+rVV10", "program": "our DFT code", "energy_above_hull_meV_per_atom": 1, "magnetic_order": "none"}, "notes_on_the_results": {"notes": ["VASP then ran DD-RSH-CAM on three of the defect's structures and on the perfect cell, with the atoms held. Those are the states that were stable in r²SCAN or might become so, and the hybrid hasn't tested any other charge. The valence-band top is the perfect cell's highest level, moved by r²SCAN's step from its k-point to the true top, and the gap of 2.1 eV is DD-RSH-CAM's by our DFT code. DD-RSH-CAM's share of exact exchange falls from 100% at short range to 14% at long range, which is the inverse of the crystal's electronic permittivity, and is half way between at 0.4 Å.", "As the Fermi level rises through the gap, the defect's charge goes from 0 to −1. (0/−1) lies 0.57 eV above the valence-band top and 1.53 eV below the conduction-band bottom. No positive state was found to be stable in the gap (though the crossing (+1/0) lies only 0.36 eV inside the valence band).", "Counting from the valence-band top, the study from r²SCAN+rVV10's energies, in HSE06's gap of 1.6 eV, has (0/−1) at 0.46 eV. That puts (0/−1) 1.15 eV below HSE06's conduction-band bottom.", "At a charge of −1, it has 1 Al at 1.80 Å, 1 In at 2.10 Å and 2 Ag at 2.23 Å, where Se had 1 Al at 2.39 Å, 1 In at 2.59 Å and 2 Ag at 2.64 Å, and lies 0.3 Å off the site. At a charge of 0, with one unpaired electron and 54% of the atoms' spin on one N, it has 1 Al at 1.82 Å, 1 In at 2.13 Å and 2 Ag at 2.22 Å, where Se had 1 Al at 2.39 Å, 1 In at 2.59 Å and 2 Ag at 2.64 Å, and lies 0.3 Å off the site.", "At a charge of 0, DD-RSH-CAM leaves a force of 1.1 eV/Å, net of any in the perfect cell, on an atom, so that state might gain up to some tenths of an eV by relaxing."]}, "run_times": {"this_property": ["Our DFT code, r²SCAN DFPT permittivity and Born charges with their ground state (8 atoms, 5×5×5 k-mesh, 8×8×8 k-mesh for the density and further k-points of its own for the field's response): 79 s on 16 vCPUs (AMD EPYC).", "Our DFT code, RPA@r²SCAN dielectric matrix at one q-point with its ground state (8 atoms, 4 k-points, 864 empty bands, 150 eV screening cutoff): 24 s on 16 vCPUs (AMD EPYC).", "Our DFT code, DD-RSH-CAM single point (8 atoms, 75 k-points): 62 s on 16 vCPUs (AMD EPYC).", "Our DFT code, DD-RSH-CAM's screened stand-in single point with band energies (8 atoms, 75 k-points, bands at 2 k-points): 95 s on 16 vCPUs (AMD EPYC).", "Our DFT code, r²SCAN single point, 2 runs (8 atoms): 12 s (200 k-points) and 14 s (4×4×4 k-mesh) on 4 vCPUs.", "Our DFT code, r²SCAN single point with band energies, 3 runs (8 atoms): from 7 s (5×5×5 k-mesh, bands at 4 k-points) to 13 s (4×4×4 k-mesh, bands at 3 k-points) on 4 vCPUs, summing to 31 s.", "Our DFT code, HSE06 single point with band energies (8 atoms, 75 k-points, bands at 2 k-points): 43 s on 16 vCPUs (AMD EPYC).", "Our DFT code, r²SCAN DFPT Γ-point phonons, permittivity and Born charges with their ground state (8 atoms, 5×5×5 k-mesh, 8×8×8 k-mesh for the density and further k-points of its own for the field's response): 3.4 min on 4 vCPUs (AMD EPYC).", "pydefect, finite-size charge corrections, 13 runs: 2 to 3 s each on 4 vCPUs, summing to 29 s.", "Its runs, timed or not, include those on the perfect crystal, and the semilocal search for the defect's structures."]}}